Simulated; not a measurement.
{"formula": "BaZrTeO6", "space_group": "P-31c", "property": "electric field gradients and quadrupole couplings", "method": {"name": "r²SCAN", "program": "dft", "known_error": "In our tests on 74 crystals, 83 quadrupole couplings of various elements lay typically 10% from the measured ones, and within 25% four times in five, though small ones can be far off."}, "notes": ["The gradients are for atoms at rest. Vzz is the tensor's principal value of largest size. A coupling is the size of eQVzz/h, for the isotope's tabulated quadrupole moment Q (Stone, IAEA, INDC(NDS)-0833, 2021).", "Spin–orbit coupling is left out, which can move the gradients at and beside Te. In our tests it moved some heavy elements' by next to nothing, and Bi's in Bi₂Se₃ by over half.", "The remaining notes are on the crystal's structure and ground state.", "The gap in r²SCAN is typically 20 to 30% too narrow, by our tests."], "values": {"sites": {"Ba": {"Vzz_1e21_V_per_m2": -6.81, "asymmetry": 0.0, "isotope": "137Ba", "quadrupole_coupling_size_MHz": 38.9, "highest_NQR_line_MHz": 19.4}, "Zr": {"Vzz_1e21_V_per_m2": 7.31, "asymmetry": 0.0, "isotope": "91Zr", "quadrupole_coupling_size_MHz": 31.1, "highest_NQR_line_MHz": 9.33}, "Te": {"Vzz_1e21_V_per_m2": 0.033, "asymmetry": 0.0}, "O": {"Vzz_1e21_V_per_m2": 9.85, "asymmetry": 0.15, "Vzz_axis": "towards a neighbouring Te", "isotope": "17O", "quadrupole_coupling_size_MHz": 6.1, "highest_NQR_line_MHz": 1.82}}}, "structure": {"cell": {"a": 5.452, "c": 11.33}, "sites": [["Ba", "2b", 0, 0, 0], ["Zr", "2c", "1/3", "2/3", 0.25], ["Te", "2d", "2/3", "1/3", 0.25], ["O", "12i", 0.0236, 0.3977, 0.6527]], "relaxed_in": "r²SCAN", "starting_structure": "a calculated one from the Alexandria database"}, "ground_state": {"method": "r²SCAN", "program": "dft", "energy_above_hull_meV_per_atom": 12, "magnetic_order": "none"}, "notes_on_the_results": {"notes": ["By Löwdin's projections, O's p orbital along the axis of Vzz holds 1.51 electrons, and the two across it 1.76 each on average. These counts move charge from anions to cations, so they compare only between sites with like neighbours, and to about 0.03 electron. In our tests such counts followed large changes of a gradient, but not always those of about 10%."]}, "run_times": {"this_property": ["r²SCAN single point with electric field gradients (18 atoms, 196 k-points): 23 s on 4 vCPUs (AMD EPYC).", "r²SCAN single point (18 atoms, 196 k-points): 32 s on 4 vCPUs (AMD EPYC).", "Together these used 3.7 vCPU-minutes."]}}